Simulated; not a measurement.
{"formula": "RaLaMgRuO6", "space_group": "I-4", "property": "refractive index and optical absorption", "method": {"name": "r²SCAN by independent particles, moved to HSE06's gap, without excitons, local fields, phonons or spin–orbit coupling", "program": "dft", "known_error": "We have no test on magnets, and in our tests on 54 other crystals with direct gaps over 1.2 eV, it missed the refractive index measured below the gap by 3% on average."}, "notes": ["In a magnet one shift for all transitions is crude, and those within an ion's own shell, which colour many such crystals, are missing. r²SCAN misplaces the f levels of La, so the transitions from or to them are unreliable.", "Spin–orbit coupling, which is left out, may change the gap and this spectrum.", "The onsets share the error of HSE06's gap. In our one test on a magnet of a 4d or 5d metal HSE06's gap was about 2 eV wider than the measured one, and in 44 magnetic insulators of 3d metals it missed by 0.7 eV on average.", "The remaining notes are on the crystal's structure and ground state.", "Nearly all the compounds of Ra from which the hull is built are copies of like elements' compounds, so a missing competing phase is likelier than usual.", "The magnetic orders were compared without spin–orbit coupling, which is strong on Ru, and can change which is lowest.", "r²SCAN can choose the wrong magnetic order, or give one to a crystal that really has none."], "caution": "Some of these results are doubtful; see the notes after them.", "values": {"refractive_index_at_long_wavelengths": 2.31, "electronic_permittivity": 5.35, "refractive_index_at_589_nm": 2.47, "refractive_index_at_589_nm_by_polarisation": {"across c": 2.48, "along c": 2.46}, "birefringence_at_long_wavelengths": 0.02, "birefringence_at_589_nm": 0.042, "abbe_number": null, "onset_of_direct_absorption_at_1_per_μm_eV": 2.71, "onset_above_band_gap_eV": 0.21, "onset_of_direct_absorption_at_10_per_μm_eV": 2.91, "direct_absorption_at_589_nm_per_μm": 0, "efficiency_of_an_ideal_solar_cell_0.5_μm_thick_by_direct_absorption_percent": 8.3}, "structure": {"cell": {"a": 5.648, "c": 8.133}, "sites": [["Ra", "2a", 0, 0, 0], ["La", "2b", 0, 0, 0.5], ["Mg", "2c", 0, 0.5, 0.25], ["Ru", "2d", 0, 0.5, 0.75], ["O", "4f", 0, 0.5, 0.5084], ["O", "8g", 0.2017, 0.2176, 0.7312]], "relaxed_in": "r²SCAN", "starting_structure": "a guess, made by putting other elements into another crystal's structure, with its cell estimated from like compounds, by learned potentials and a fit to DFT's volumes"}, "ground_state": {"method": "r²SCAN", "program": "dft", "energy_above_hull_meV_per_atom": 48, "magnetic_order": "antiferromagnetic"}, "notes_on_the_results": {"notes": ["Every transition is moved up by 1.24 eV, which makes the least direct gap 2.55 eV, as in HSE06. The band gap in HSE06 is 2.50 eV, and without phonons nothing is absorbed between the two.", "The transition across r²SCAN's least direct gap is forbidden or nearly so: its Kane energy 2|p|²/m is under 0.01 eV. No transition at that point up to 3.0 eV higher has a mean Kane energy of 1 eV.", "Some polarisation reaches 1 per μm at 2.66 eV, and at 2.75 eV all of them do, a spread of 0.09 eV. By axis, it is first reached at 2.69 eV across c and 2.75 eV along c.", "Up to 10 eV, the mean ε₂, smoothed by 0.1 eV, has peaks of 4.0 at 3.1 eV, 4.7 at 4.2 eV and 5.2 at 8.2 eV.", "The mean index rises by 0.2063 from 656 to 486 nm, for an Abbe number of 7.1, which doesn't count, since the crystal absorbs at or near those wavelengths.", "Sunlight (AM1.5G) offers 6.2 mA/cm² above the band gap of 2.50 eV, of which a film 500 nm thick on a mirror, with no reflection at its front, absorbs 4.1 by direct transitions. With only the radiative loss of a perfect absorber with that gap, a film's efficiency would be 8.3%.", "The order of its spins splits polarisations that the given structure makes alike, so the spread of the onsets is unsure, and the birefringence may owe something to that order.", "The remaining notes are on the crystal's structure and ground state.", "Without a U, the gap in r²SCAN of a compound with moments on an open d shell can be several times too narrow."]}, "run_times": {"this_property": ["HSE06 single point with band energies (20 atoms, 30 k-points, bands at 4 k-points, spin-polarised): 27 s on 32 vCPUs (AMD EPYC).", "r²SCAN single point with independent-particle optics, 2 runs (20 atoms, 150 k-points, spin-polarised): 69 s (1 k-point for the optics, 70 empty bands) and 15 min (102 empty bands, k·p interpolation between the k-points) on 16 vCPUs.", "Together these used 4.5 vCPU-hours."]}}